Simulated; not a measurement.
{"formula": "CaMg2Sb2", "space_group": "P-3m1", "property": "relaxed structure and formation energy", "method": {"name": "r²SCAN+rVV10", "program": "our DFT code", "known_error": "On compounds with a large volume per atom in our tests, it missed measured formation enthalpies by 0.06 eV per atom and volumes by 1.7% on average. Its competing phases and elements may have used any of our builds. Put on one zero, their energies agreed within 0.13 meV per atom in nine of ten, but about one magnetic run in fifty ended in another state."}, "notes": ["A learned potential took the relaxation's first steps, and DFT finished it. No distortion of lower symmetry was looked for, except any that an order of spins or orbitals brings, so the crystal may be unstable against one.", "The values with spin–orbit coupling rest on a further run, with no atom moved. All the others leave it out.", "The hull is built from a list of measured and predicted phases of these elements, in the same method. Most of those were relaxed by a learned potential and then loosely by DFT, which in a few left the potential's cell as it was.", "The formation energy is relative to fcc Ca, hcp Mg and rhombohedral Sb.", "Our list of phases has no other structure of this formula, so none was compared.", "Without spin–orbit coupling, a narrow gap in r²SCAN+rVV10 of a compound of Sb, Te, Hg or Tl can be too wide as well as too narrow.", "With spin–orbit coupling a gap in r²SCAN+rVV10 is usually too narrow, so it needn't be nearer the real one than the gap without."], "values": {"formation_energy_eV_per_atom": -0.881, "energy_above_hull_meV_per_atom": 0, "cohesive_energy_eV_per_atom": 3.17, "band_gap_eV": 1.14, "gap_is_direct": false, "least_direct_gap_eV": 1.99, "density_g_per_cm3": 3.92, "volume_Å3_per_atom": 28.14, "magnetic_order": "none", "formation_energy_with_spin_orbit_eV_per_atom": -0.881, "band_gap_with_spin_orbit_eV": 0.97, "least_direct_gap_with_spin_orbit_eV": 1.83, "dimensions_of_bonding": 3, "is_polar": false, "nearest_neighbours_Å": {"Mg–Sb": 2.84, "Ca–Sb": 3.26}, "neighbours": {"Ca": "6 Sb at 3.26 Å and 6 Mg at 3.86 Å", "Mg": "4 Sb (3 at 2.84 and 1 at 2.90 Å), 3 Mg at 3.33 Å and 3 Ca at 3.86 Å", "Sb": "4 Mg (3 at 2.84 and 1 at 2.90 Å) and 3 Ca at 3.26 Å"}, "lowest_mixture_of_other_formulas": [{"formula": "Mg3Sb2", "space_group": "Ia-3", "share_of_atoms": 0.5, "formation_energy_eV_per_atom": -0.492, "structure_is_from": "the Materials Project"}, {"formula": "Ca2MgSb2", "space_group": "Cmc2_1", "share_of_atoms": 0.5, "formation_energy_eV_per_atom": -1.065, "structure_is_from": "OQMD"}], "energy_above_that_mixture_meV_per_atom": -103}, "measured": ["Measured at an unlisted temperature: a = 4.660 Å and c = 7.580 Å (Zeitschrift für Naturforschung B 32, 612, 1977; COD 7221200). The relaxed volume is 1.3% smaller. In the measured cell, the relaxed fractional coordinates put every atom within 0.01 Å of its measured place.", "Measured: density 3.95 g/cm³ (Al2CaSi2 type, direct density measurement).", "Measured: volume 28.51 Å³/atom (diffraction)."], "structure": {"cell": {"a": 4.647, "c": 7.523}, "sites": [["Ca", "1a", 0, 0, 0], ["Mg", "2d", "1/3", "2/3", 0.3687], ["Sb", "2d", "1/3", "2/3", 0.7548]], "relaxed_in": "r²SCAN+rVV10", "before_relaxation": {"source": "a measured one from the Crystallography Open Database", "space_group": "P-3m1", "cell": {"a": 4.66, "c": 7.58}, "sites": [["Ca", "1a", 0, 0, 0], ["Mg", "2d", "1/3", "2/3", 0.3685], ["Sb", "2d", "1/3", "2/3", 0.754]]}}, "repeats": [{"of": "relaxation and ground state", "report": ["VASP relaxed CaMg₂Sb₂ again in r²SCAN+rVV10, from our DFT code's structure but with its own starting spins, with VASP's own PAW files and energies of the elements. Our DFT code's values are in brackets.", "It has space group P-3m1, with a = 4.642 Å (4.647 Å), c = 7.528 Å (7.523 Å), and no atom shifted by more than 0.002 Å within the cell.", "Formation energy: −0.880 eV per atom (−0.881).", "Volume: 28.10 Å³ per atom (28.14).", "Gap: 1.14 eV (1.14)."], "run_times": {"this_calculation": ["The learned potential PET-OMat, finite-difference Hessian to precondition DFT's relaxation (5 atoms): 9 s on 4 vCPUs (Intel Xeon)."]}}], "notes_on_the_results": {"notes": ["The Mg₃Sb₂ in the mixture lies 7 meV per atom below its usual form, which is in space group P-3m1 (COD 1539534).", "The relaxed crystal is itself among the listed phases, one from the Materials Project, and the Materials Project or the COD lists a sample in its space group.", "No moments survive from a start with parallel spins.", "The band gap is indirect, from Γ to M. The least direct gap lies at Γ."]}, "run_times": {"relaxation_and_ground_state": ["Our DFT code, r²SCAN+rVV10 single point, 3 runs (5 atoms): from 4 s (75 k-points) to 7 s (320 k-points) on 4 vCPUs, summing to 16 s.", "Our DFT code, r²SCAN+rVV10 relaxation (5 atoms, 75 k-points, 5 steps): 8 s on 4 vCPUs (Intel Xeon 6975P-C).", "Our DFT code, r²SCAN+rVV10 single point with band energies, 2 runs (5 atoms, 75 k-points): 5 s (bands at 21 k-points) and 7 s (bands at 68 k-points) on 4 vCPUs.", "Our DFT code, r²SCAN+rVV10+SOC single point with band energies (5 atoms, 75 k-points, bands at 9 k-points): 8 s on 4 vCPUs (AMD EPYC).", "Our DFT code, r²SCAN+rVV10+SOC single point with band energies (5 atoms, 75 k-points, with a search for the band edges over many further k-points): 3 s on 16 vCPUs (AMD EPYC).", "Together these used 3.7 vCPU-minutes."]}}